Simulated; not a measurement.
{"material": "amorphous Ge₂₄As₁₀Te₅₈Se₈", "nominal_atomic_percent": {"As": 10.0, "Ge": 24.0, "Se": 8.0, "Te": 58.0}, "how_its_cells_were_made": "A learned potential (a NEP) cooled 6 melts of about 100 atoms (starting temperature 1200 K) at 0.7 K/ps, under 0.3 GPa, and another, PET-MAD, annealed them. VASP, in r²SCAN+rVV10 without spin, then relaxed each glass's atoms and volume at 0 K. The melts were cooled under a load, which was chosen to bring six trial glasses near their measured densities. So fast a quench leaves more disorder than a real glass has, and the composition may really crystallise or unmix.", "cell": "Number 6 of 6. One cell's values scatter about the glass's.", "atoms_in_the_cell": {"As": 10, "Ge": 24, "Se": 8, "Te": 58}, "structure": {"method": "A learned potential's quench, last relaxed in r²SCAN+rVV10 by our DFT code.", "cubic_cell_side_angstrom": 15.017, "positions_angstrom": {"As": [[2.6, 4.78, 0.79], [7.43, 5.32, 12.89], [9.3, 2.07, 6.88], [6.85, 11.07, 10.94], [3.55, 2.78, 9.81], [5.42, 13.48, 3.85], [14.2, 1.45, 8.11], [0.07, 14.91, 13.85], [4.26, 0.45, 10.24], [3.7, 1.31, 2.38]], "Ge": [[1.55, 14.11, 6.84], [7.42, 7.39, 5.75], [6.98, 12.95, 12.6], [3.84, 11.39, 13.19], [13.09, 9.41, 8.47], [2.35, 7.51, 12.7], [7.85, 14.29, 9.23], [12.98, 8.36, 3.8], [1.67, 1.34, 3.77], [0.38, 6.96, 6.15], [7.39, 2.8, 9.53], [0.0, 9.34, 6.87], [0.52, 0.59, 10.01], [9.22, 0.08, 3.68], [9.5, 9.04, 7.41], [14.31, 6.26, 9.67], [6.09, 3.94, 1.52], [6.18, 6.49, 7.62], [2.09, 11.92, 5.62], [10.77, 5.86, 14.31], [8.81, 2.47, 0.7], [0.47, 11.32, 0.72], [4.05, 8.09, 4.86], [7.56, 7.0, 9.62]], "Se": [[7.54, 11.98, 8.84], [12.33, 7.15, 8.66], [1.84, 10.53, 7.71], [13.35, 6.36, 5.03], [7.57, 9.74, 6.24], [6.53, 2.01, 0.18], [9.12, 8.79, 9.73], [2.18, 14.03, 9.27]], "Te": [[0.52, 14.04, 3.48], [2.86, 8.98, 1.2], [13.12, 1.82, 1.97], [5.99, 3.94, 7.5], [4.77, 13.79, 13.67], [8.23, 11.36, 14.24], [6.78, 0.65, 4.42], [7.34, 12.03, 2.81], [2.46, 1.52, 6.27], [5.81, 0.45, 8.11], [10.82, 1.82, 4.75], [4.26, 10.91, 10.66], [0.0, 3.3, 3.32], [13.9, 14.32, 11.58], [2.31, 13.18, 1.54], [9.89, 14.69, 7.69], [4.07, 7.98, 7.53], [6.15, 7.04, 3.55], [9.92, 6.74, 6.1], [12.23, 5.43, 1.42], [13.59, 2.04, 14.31], [1.3, 11.26, 13.17], [11.3, 11.03, 1.94], [10.44, 8.89, 3.47], [12.22, 9.61, 14.68], [1.49, 2.53, 11.45], [11.14, 3.62, 8.08], [13.81, 7.72, 1.32], [9.46, 12.61, 4.43], [8.91, 5.0, 10.63], [14.43, 10.41, 4.54], [4.79, 12.17, 6.08], [13.89, 14.12, 7.02], [4.98, 5.81, 0.08], [1.07, 5.38, 13.75], [11.29, 10.88, 7.27], [4.42, 3.59, 3.48], [5.51, 2.75, 11.56], [13.24, 4.73, 11.48], [13.35, 10.44, 10.84], [10.92, 11.94, 10.64], [5.13, 9.75, 14.81], [5.98, 7.4, 11.73], [0.71, 5.01, 7.89], [10.04, 3.42, 13.55], [9.91, 0.15, 1.15], [1.99, 6.65, 4.12], [3.72, 6.29, 10.63], [12.24, 1.74, 9.8], [10.84, 12.15, 13.42], [3.68, 10.37, 3.53], [12.23, 7.11, 12.56], [13.56, 13.23, 0.11], [2.71, 2.23, 0.13], [8.57, 7.29, 14.24], [8.46, 14.89, 11.69], [0.64, 8.25, 10.68], [8.46, 4.31, 2.52]]}}, "density": {"method": "The volume that VASP's r²SCAN+rVV10 gave after the learned potential's quench.", "known_error": "It was about 4% under the measured density in 32 chalcogenide glasses and films.", "g_per_cm3": 5.16}, "thermal_conductivity": {"method": "Calculated by the harmonic theory of Allen and Feldman, in r²SCAN+rVV10 without spin, by our plane-wave PAW DFT code. That relaxed the cell's atoms again at its volume, to 0.003 eV/Å, and found its force constants by perturbation theory, at 300 eV and Γ. They were interpolated to 4×4×4 wavevectors, with the long-ranged forces of the Born charges. A mode's diffusivity sums its couplings to the others by the heat flux, and we gave that sum's delta function a Gaussian's standard deviation of 0.3 meV, which is four spacings of the lower half of the modes. The modes have Bose–Einstein statistics, and the structure is frozen at every temperature. Anharmonicity, the long free paths of sound waves, any electrons' heat and a film's interfaces are left out.", "known_error": "It usually reads low, and it failed its check on changes. For about 35 chalcogenide glasses and films at room temperature, it gave a median of about 0.75 of the measured value, and 0.6 to 1.15 for eight in ten. Most bulk selenides read about 0.7, as did Ge₂Sb₂Te₅, the best-measured film, while one laboratory's films and two Te-rich glasses mostly read high. It followed the changes among bulk Ge–Ga–Se glasses, but among like tellurides it did worse than assuming none. Other temperatures are unchecked, and many such glasses soften or crystallise below 600 K.", "at_300_k_w_per_m_k": 0.122, "along_x_y_and_z_at_300_k_w_per_m_k": [0.133, 0.104, 0.13], "by_temperature_w_per_m_k": {"100 K": 0.115, "150 K": 0.119, "200 K": 0.121, "250 K": 0.122, "300 K": 0.122, "400 K": 0.123, "500 K": 0.123, "600 K": 0.123}}, "dielectric_response": {"method": "Perturbation theory in r²SCAN+rVV10 by our DFT code, on one shifted k-point, with the ions' part from the harmonic modes at Γ. One soft mode can dominate that part in a cell.", "known_error": "These weren't checked against measurements, and defect levels in a quenched cell's gap can inflate them. In 99 chalcogenide cells the electronic constant was a median 6% above that of a method in VASP, and the static one 9%. In this cell, the program warned that the k-points may be too few for this response.", "electronic_dielectric_constant": 12.9, "static_dielectric_constant": 19.8, "mean_born_charges_e": {"As": 1.37, "Ge": 2.0, "Se": -1.73, "Te": -0.83}}, "run_times": ["r²SCAN+rVV10 relaxation, perturbation theory with a field and Allen–Feldman sums in our DFT code (100 atoms): 2,843 s on 16 vCPUs (AMD EPYC)."]}